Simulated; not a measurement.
{"formula": "HfZrP2S2", "space_group": "Imm2", "property": "plasma frequency and Fermi velocity", "method": {"name": "r²SCAN", "program": "The DFT code and BoltzTraP2 26.3.1", "known_error": "In our tests on 28 metals, its plasma frequencies missed the measured ones by 13% in the median and were mostly too high, most of all in the magnets Fe and FeSn, at 1.7 and 2.6 times the measured."}, "notes": ["BoltzTraP2 interpolated the bands from 2155 irreducible k-points. The sums over the Fermi surface are at 300 K, without spin–orbit coupling. The plasma frequency is Drude's, unscreened. All electrons are taken to have one mean free path λ, which isn't calculated. Correlations that make electrons heavier are left out."], "values": {"plasma_frequency_eV": 1.78, "rms_fermi_velocity_1e5_m_per_s": 3.76, "resistivity_times_mean_free_path_1e-16_ohm_m2": 63.6, "lowest_plasma_frequency_eV": 0.81, "highest_plasma_frequency_eV": 2.83, "resistivity_times_mean_free_path_along_best_axis_1e-16_ohm_m2": 27.2, "resistivity_times_mean_free_path_along_worst_axis_1e-16_ohm_m2": 251}, "structure": {"cell": {"a": 3.561, "b": 4.896, "c": 12.327}, "sites": [["Hf", "2a", 0, 0, 0], ["Zr", "2a", 0, 0, 0.2673], ["P", "4d", 0, 0.2277, 0.6329], ["S", "2b", 0, 0.5, 0.3487], ["S", "2b", 0, 0.5, 0.9221]], "relaxed_in": "r²SCAN", "starting_structure": "a calculated one from the Open Quantum Materials Database"}, "ground_state": {"method": "r²SCAN", "program": "dft", "energy_above_hull_meV_per_atom": 0, "magnetic_order": "none"}, "notes_on_the_results": {"notes": ["The plasma frequency is 2.83 eV along a, 0.93 along b and 0.81 along c, with a root mean square of 1.78. On their own k-mesh, these sums have 0.15 states per eV and atom at the Fermi level.", "The resistivity times λ is 27.2 × 10⁻¹⁶ Ω m² along a, 158 along b and 251 along c, with a harmonic mean of 63.6."]}, "run_times": {"this_property": ["r²SCAN single point with band energies (6 atoms, 384 k-points, bands at 149 k-points): 21 s on 4 vCPUs (AMD EPYC).", "r²SCAN single point with band energies, 6 runs (6 atoms, 384 k-points): from 9 s (bands at 320 k-points) to 28 s (bands at 2,155 k-points) on 16 vCPUs (AMD EPYC), summing to 86 s.", "BoltzTraP2, band interpolation and Boltzmann transport, 4 runs (6 atoms, 4 bands): from 3 s (149 irreducible k-points) to 24 s (2,155 irreducible k-points) on 4 vCPUs (AMD EPYC), summing to 35 s.", "Together these used 27 vCPU-minutes."]}}